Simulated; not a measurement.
{"formula": "YbCu4Ag", "space_group": "F-43m", "property": "plasma frequency and Fermi velocity", "method": {"name": "r²SCAN", "program": "The DFT code and BoltzTraP2 26.3.1", "known_error": "In our tests on 28 metals, its plasma frequencies missed the measured ones by 13% in the median and were mostly too high, most of all in the magnets Fe and FeSn, at 1.7 and 2.6 times the measured."}, "notes": ["BoltzTraP2 interpolated the bands from 1330 irreducible k-points. The sums over the Fermi surface are at 300 K, without spin–orbit coupling. The plasma frequency is Drude's, unscreened. All electrons are taken to have one mean free path λ, which isn't calculated. Correlations that make electrons heavier are left out.", "The remaining notes are on the crystal's structure and ground state.", "r²SCAN binds trivalent Yb too weakly, by about 0.6 eV for each Yb atom beyond its usual error, and divalent YbCl₂ by 0.4, in our tests against measurement. It also puts Yb's filled 4f levels too high, which narrows the gap of a compound of divalent Yb or closes it."], "caution": "The crystal's structure or ground state is in some doubt; see the notes after the results.", "structure": {"cell": {"a": 7.068}, "sites": [["Yb", "4a", 0, 0, 0], ["Cu", "16e", 0.6241, 0.6241, 0.6241], ["Ag", "4c", 0.25, 0.25, 0.25]], "relaxed_in": "r²SCAN", "starting_structure": "a calculated one from the Materials Project"}, "values": {"plasma_frequency_eV": 4.48, "rms_fermi_velocity_1e5_m_per_s": 4.08, "resistivity_times_mean_free_path_1e-16_ohm_m2": 11.9}, "ground_state": {"method": "r²SCAN", "program": "dft", "energy_above_hull_meV_per_atom": 0, "magnetic_order": "none"}, "notes_on_the_results": {"notes": ["On their own k-mesh, these sums have 0.68 states per eV and atom at the Fermi level.", "The remaining notes are on the crystal's structure and ground state.", "Spin–orbit coupling takes the ground state's density of states at the Fermi level from 0.71 to 1.09 per eV per atom. So large a change may come from a sharp peak, and is then unreliable."]}, "run_times": {"this_property": ["r²SCAN single point with band energies, 7 runs (6 atoms, 8×8×8 k-mesh): from 17 s (bands at 45 k-points) to 48 s (bands at 320 k-points) on 4 vCPUs (AMD EPYC), summing to 4.3 min.", "r²SCAN single point with band energies, 3 runs (6 atoms, 8×8×8 k-mesh): from 19 s (bands at 511 k-points) to 25 s (bands at 665 k-points) on 16 vCPUs (AMD EPYC), summing to 68 s.", "BoltzTraP2, band interpolation and Boltzmann transport, 5 runs (6 atoms, 10 bands): from 13 s (45 irreducible k-points) to 65 s (1,330 irreducible k-points) on 4 vCPUs (AMD EPYC), summing to 2.7 min.", "Together these used 46 vCPU-minutes."]}}